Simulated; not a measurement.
{"formula": "Sc2Ru3Ga5", "space_group": "C2/c", "property": "orbital make-up of the electronic states", "method": {"name": "r²SCAN, with Löwdin's projections of the states", "program": "our DFT code", "known_error": "In our tests on 61 crystals, our DFT code and VASP agreed within 0.05 eV on a centre and 1 point on a share nine times in ten, but another choice of orbitals often changes a share by 10 to 60% of itself, and typically moves a centre by 0.1 eV, or by 0.3 for an early metal's d and 0.7 for a metal's p."}, "notes": ["Our DFT code projects the states on free atoms' orbitals, made orthogonal by Löwdin's method, and our own script averages over energy, so counts and shares are approximate.", "A shell's centre is the mean energy of the middle 80% of its filled states, over all its element's atoms, and its marks are the means around their 10% and 90% points. Its count includes its share of the bonds, so a formally empty shell has one too.", "Energies are from the Fermi level, and states are counted down to −12 eV, or −17 for Sc 3d, Ga 4s and Ga 4p. A shell may have gaps between its marks, so its centre is a mean and needn't be a level. Weight in a distant band can pull a mark far out, and the centre too.", "Densities of states are of both spins, and are converged to about 5%, except beside narrow peaks and in dips. Those at the Fermi level are averaged over about 0.1 eV, so beside a steep edge they take in its tail.", "The rest of the states lies in shells that aren't named, such as most elements' outer s, or in no orbital, as between the atoms. Most metals' empty p shells aren't projected on, so their neighbours' counts and shares take in part of that weight.", "The d shell of Sc is wide enough to take in part of the neighbours' states, so its weight in the filled states and at the Fermi level can be too high."], "values": {"filled_shells": {"Sc 3d": {"electrons_per_atom": 1.8, "centre_eV": -1.96, "lower_mark_eV": -5.5, "upper_mark_eV": -0.3}, "Ru 4d": {"electrons_per_atom": 7.5, "centre_eV": -2.16, "lower_mark_eV": -4.5, "upper_mark_eV": -0.7}, "Ga 4s": {"electrons_per_atom": 1.1, "centre_eV": -6.86, "lower_mark_eV": -9.5, "upper_mark_eV": -2.9}, "Ga 4p": {"electrons_per_atom": 2.1, "centre_eV": -3.4, "lower_mark_eV": -7.6, "upper_mark_eV": -0.8}}, "states_at_the_fermi_level_per_eV_per_atom": 0.45, "mean_states_per_eV_per_atom_in_ranges_from_the_fermi_level": {"−1.5 to 0 eV": 0.79, "−0.3 to 0 eV": 0.52, "0 to 0.3 eV": 0.45, "0 to 1.5 eV": 0.47}, "shares_at_the_fermi_level_percent": {"Ru 4d": 44, "Ga 4p": 25, "Sc 3d": 23, "Ga 4s": 4, "the rest": 5}, "states_at_the_fermi_level_per_eV_per_atom_of_its_element": {"Sc 3d": 0.51, "Ru 4d": 0.66, "Ga 4s": 0.037, "Ga 4p": 0.22}}, "structure": {"cell": {"a": 10.291, "b": 11.308, "c": 5.651, "beta": 103.7}, "sites": [["Sc", "8f", 0.1128, 0.211, 0.0991], ["Ru", "4e", 0, 0.4695, 0.25], ["Ru", "8f", 0.1718, 0.1327, 0.569], ["Ga", "4e", 0, 0.994, 0.25], ["Ga", "8f", 0.1164, 0.3405, 0.607], ["Ga", "8f", 0.2027, 0.4499, 0.0442]], "relaxed_in": "r²SCAN", "starting_structure": "a calculated one from the Alexandria database"}, "ground_state": {"method": "r²SCAN", "program": "our DFT code", "energy_above_hull_meV_per_atom": 72, "magnetic_order": "none"}, "notes_on_the_results": {"notes": ["Within 1.5 eV of the Fermi level the density of states, per eV and atom and averaged over about 0.1 eV, is highest (1.08) at −1.25 eV. Within 1.5 eV of the Fermi level it is lowest (0.36) at +0.40 eV."]}, "run_times": {"this_property": ["Our DFT code, r²SCAN single point with density of states (20 atoms, 175 k-points, 972-point k-mesh for the density of states): 2.0 min on 16 vCPUs (Intel Xeon)."]}}